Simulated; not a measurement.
{"formula": "Ba2Ca2BiPO", "space_group": "I4mm", "property": "Seebeck coefficient against doping and temperature", "of": {"carriers": "electrons"}, "method": {"name": "Boltzmann equation at a constant relaxation time, on HSE06's bands with spin–orbit coupling, as our own script fitted them to its levels and r²SCAN's", "program": "The DFT code and BoltzTraP2 26.3.1", "known_error": "In our tests on 16 doped crystals with gaps under 1 eV in r²SCAN, it missed 66 measured coefficients by 20 μV/K in the median, and nine in ten by under 70. Our checks add no k-points between the lines that a note describes, so a value can occasionally be off by several times what they show, above all where many bands cross near an edge, as in a supercell."}, "notes": ["The undoped values hang on the gap, and the coefficient above all on the assumption that electrons and holes have the same relaxation time. At 300 K they hold only for a perfect crystal, since a real one's defects can outnumber so few carriers.", "Each mass is that of one parabolic band with as many electrons and the same conductivity or Seebeck coefficient. Those are of the electrons alone, and count the undoped crystal's own among them.", "The values without an axis are for grains of all orientations side by side.", "While one sign of carrier conducts, the coefficient depends on how the relaxation time changes with energy, and not on its length. The second set of values has scattering in proportion to the density of states, which in doped crystals missed measurements by more, nearly always falling short, and sometimes had the wrong sign.", "The highest power factor is sought among the dopings of 10¹⁷ to 10²¹ per cm³ that give the coefficient the carriers' own sign, and leave the Fermi level within 0.5 eV of the gap.", "Doping only moves the Fermi level in the static crystal's bands, which is crude at 10²¹ per cm³. Phonon drag and polarons are left out, and whether the crystal can be so doped or so heated isn't calculated.", "The remaining notes are on the crystal's structure and ground state.", "The ground state's two gaps alone don't show whether spin–orbit coupling has inverted the bands.", "Without spin–orbit coupling, the gap in r²SCAN+rVV10 of a compound of Pb, Bi or Po can be far wider than the real one, as it is in PbTe and Bi₂Te₃.", "With spin–orbit coupling a gap in r²SCAN+rVV10 is usually too narrow, unless the bands are inverted, so it needn't be nearer the real one than the gap without."], "caution": "Some of these results are doubtful; see the notes after them.", "values": {"net_doping_per_cm3": [1e+18, 1e+19, 1e+20, 1e+21], "seebeck_coefficient_microvolt_per_K": {"300 K": [-323, -147, -48, null], "600 K": [-292, -234, -93, null], "900 K": [-56, -235, -132, null]}, "seebeck_coefficient_with_scattering_by_density_of_states_microvolt_per_K": {"300 K": [-266, -94, -4, null], "600 K": [-284, -166, -31, null], "900 K": [-115, -184, -62, null]}, "seebeck_coefficient_by_axis_microvolt_per_K": {"a": {"300 K": [-323, -146, -50, null], "600 K": [-287, -235, -96, null], "900 K": [-49, -235, -134, null]}, "c": {"300 K": [-328, -150, -17, null], "600 K": [-381, -218, -33, null], "900 K": [-294, -240, -55, null]}}, "conductivity_over_relaxation_time_1e18_per_ohm_m_s": {"300 K": [0.13, 1.2, 8.3, null], "600 K": [0.15, 1.0, 7.7, null], "900 K": [0.54, 1.0, 7.1, null]}, "conductivity_over_relaxation_time_by_axis_1e18_per_ohm_m_s": {"a": {"300 K": [0.19, 1.8, 12, null], "600 K": [0.21, 1.5, 11, null], "900 K": [0.78, 1.5, 10, null]}, "c": {"300 K": [0.022, 0.21, 1.2, null], "600 K": [0.021, 0.17, 0.94, null], "900 K": [0.049, 0.13, 0.72, null]}}, "undoped_seebeck_coefficient_microvolt_per_K": {"300 K": -25, "600 K": -11, "900 K": -6}, "undoped_seebeck_coefficient_with_scattering_by_density_of_states_microvolt_per_K": {"300 K": -270, "600 K": -143, "900 K": -82}, "undoped_seebeck_coefficient_by_axis_microvolt_per_K": {"a": {"300 K": -7, "600 K": 1, "900 K": 2}, "c": {"300 K": -517, "600 K": -376, "900 K": -293}}, "undoped_conductivity_over_relaxation_time_1e18_per_ohm_m_s": {"300 K": 0.00096, "600 K": 0.094, "900 K": 0.53}, "undoped_conductivity_over_relaxation_time_by_axis_1e18_per_ohm_m_s": {"a": {"300 K": 0.0014, "600 K": 0.14, "900 K": 0.77}, "c": {"300 K": 0.0001, "600 K": 0.009, "900 K": 0.043}}, "undoped_carriers_of_each_sign_per_cm3": {"300 K": 3800000000000000.0, "600 K": 4.6e+17, "900 K": 3.1e+18}, "fermi_level_above_the_conduction_band_bottom_eV": {"300 K": [-0.03, 0.05, 0.22, null], "600 K": [-0.12, 0.0, 0.2, null], "900 K": [-0.15, -0.06, 0.17, null]}, "conductivity_mass_in_electron_masses": {"300 K": [0.21, 0.23, 0.34, null], "600 K": [0.26, 0.27, 0.37, null], "900 K": [0.31, 0.32, 0.4, null]}, "seebeck_mass_in_electron_masses": {"300 K": [0.26, 0.27, 0.35, null], "600 K": [0.29, 0.3, 0.36, null], "900 K": [0.33, 0.33, 0.37, null]}, "highest_power_factor_over_relaxation_time_1e10_W_per_m_K2_s": {"300 K": 2.7, "600 K": 7.2, "900 K": 12}, "doping_at_that_power_factor_per_cm3": {"300 K": 1e+19, "600 K": 4e+19, "900 K": 9e+19}, "seebeck_coefficient_at_that_power_factor_microvolt_per_K": {"300 K": -137, "600 K": -136, "900 K": -140}, "gap_of_these_bands_eV": 0.37}, "structure": {"cell": {"a": 4.769, "c": 17.398}, "sites": [["Ba", "2a", 0, 0, 0], ["Ba", "2a", 0, 0, 0.3401], ["Ca", "4b", 0, 0.5, 0.1563], ["Bi", "2a", 0, 0, 0.7905], ["P", "2a", 0, 0, 0.5407], ["O", "2a", 0, 0, 0.1526]], "relaxed_in": "r²SCAN+rVV10", "starting_structure": "a calculated one from the Open Quantum Materials Database"}, "ground_state": {"method": "r²SCAN+rVV10", "program": "dft", "energy_above_hull_meV_per_atom": 21, "magnetic_order": "none"}, "notes_on_the_results": {"notes": ["The bands are r²SCAN's, corrected by a fit to HSE06's own levels at 51 k-points. Near the edges the fit misses a point that is left out of it by about 1 meV, on average.", "The bands have a gap of 0.37 eV, against a gap of 0.19 eV in r²SCAN with spin–orbit coupling.", "Within 0.3 eV of their bottom, the conduction bands have minima at the zone-boundary point k = (0, 0, 1) (one valley). Here k is in the reciprocal axes of the conventional cell. Valleys with a barrier of under 15 meV between them count as one. Where two bands cross, the interpolation can make the crossing look like a valley.", "The sums count the calculated bands' states within 1.2 eV of the band edges, with BoltzTraP2's limit on the Fermi function's argument (fd._FD_XMAX) set to 60. For the second set, our script finds the mean squared velocity at each energy in bins of 0.005 meV, on up to eight randomly shifted k-meshes.", "BoltzTraP2 interpolated the bands from 142 k-points that symmetry leaves distinct, and misses further points near the edges by about 1 meV. The crystal's lattice planes lie up to 8.7 Å apart, so each k-point near a band edge was put on a line of 12 across the zone, at right angles to those planes. As a check, the sums were repeated with lines of half as many, and with a Fourier series that is smoother from one line to the next, each time with other random shifts. That changes the given tables of Seebeck coefficients and conductivities by 1% or less, with a coefficient's size taken as at least 86 μV/K and at most 500.", "The undoped crystal's own electrons and holes change the coefficient by 10 μV/K or more up to 10¹⁸ per cm³ at 600 K and up to 10¹⁹ at 900 K, and the second set's often at heavier doping and lower temperature too. Those values hang on the gap, and on giving electrons and holes the same relaxation time.", "A null Seebeck coefficient at one doping is where the Fermi level would lie over 0.5 eV beyond the gap, which wasn't calculated."]}, "run_times": {"this_property": ["r²SCAN single point, 2 runs (7 atoms): 8 s (75 k-points) and 14 s (243 k-points) on 4 vCPUs (AMD EPYC).", "r²SCAN single point with band energies, 6 runs (7 atoms, 147 k-points): from 11 s (bands at 6 k-points) to 19 s (bands at 66 k-points) on 4 vCPUs (AMD EPYC), summing to 79 s.", "r²SCAN+SOC single point with band energies, 4 runs (7 atoms, 100 k-points): from 10 s (bands at 15 k-points) to 31 s (bands at 43 k-points) on 16 vCPUs (Intel Xeon), summing to 81 s.", "r²SCAN+SOC single point with band energies (7 atoms, 100 k-points, bands at 8 k-points): 48 s on 4 vCPUs (Intel Xeon).", "Gaussian-process model of a hybrid's correction to the bands, 3 runs: 1 s each on 4 vCPUs (Intel Xeon), summing to 3 s.", "HSE06+SOC single point with band energies, 2 runs (7 atoms, 32 k-points, light settings): 2.2 min (bands at 19 k-points) and 3.7 min (bands at 24 k-points) on 16 vCPUs (Intel Xeon).", "r²SCAN+SOC single point with band energies (7 atoms, 100 k-points, bands at 49 k-points): 36 s on 16 vCPUs (Intel Xeon).", "BoltzTraP2, band interpolation and Boltzmann transport, 3 runs (7 atoms, 8 bands): from 14 s (142 irreducible k-points) to 24 s (115 irreducible k-points) on 4 vCPUs (AMD EPYC), summing to 57 s.", "BoltzTraP2, band interpolation and search for valleys (7 atoms, 8 bands, 99 irreducible k-points): 8 s on 4 vCPUs (AMD EPYC).", "Together these used 2.3 vCPU-hours."]}}